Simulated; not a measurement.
{"formula": "CrVI4", "space_group": "P-1", "property": "altermagnetism and spin splitting", "method": {"name": "r²SCAN+U+rVV10 (U = 1 eV on Cr and 1 eV on V)", "program": "dft", "known_error": "Its classing of a given order agreed with a second analysis for all 137 antiferromagnets in our tests, so it is as sure as the calculated order and structure."}, "notes": ["These values belong to the calculated collinear order, which may well not be the real one, and another order would have others.", "In the calculated order, spins are opposed in all of the Cr–V pairs at 4.00 Å and in none at 4.05 Å. The real crystal's pattern can be another.", "The values leave out spin–orbit coupling.", "The remaining notes are on the crystal's structure and ground state.", "In our tests on five chlorides and bromides, the gap in r²SCAN with a U was up to 1.5 eV too narrow.", "r²SCAN+U+rVV10 can choose the wrong magnetic order, or give one to a crystal that really has none.", "With a U, an order of the d orbitals can distort a crystal far more than it really does."], "caution": "The crystal's structure or ground state is in some doubt; see the notes after the results.", "structure": {"cell": {"a": 7.827, "b": 8.042, "c": 8.125, "alpha": 104.77, "beta": 117.05, "gamma": 105.05}, "sites": [["Cr", "2i", 0.2494, 0.2482, 0.2491], ["V", "2i", 0.2511, 0.7524, 0.2513], ["I", "2i", 0.0253, 0.0697, 0.7784], ["I", "2i", 0.0431, 0.5932, 0.8113], ["I", "2i", 0.4548, 0.906, 0.6907], ["I", "2i", 0.4772, 0.4307, 0.7211]], "relaxed_in": "r²SCAN+U+rVV10 (U = 1 eV on Cr and 1 eV on V)", "starting_structure": "a calculated one from the Alexandria database"}, "values": {"is_altermagnet": false, "largest_spin_moment_within_a_sphere_μB": 3.74}, "ground_state": {"method": "r²SCAN+U+rVV10", "program": "dft", "energy_above_hull_meV_per_atom": 9, "magnetic_order": "antiferromagnetic", "kind_of_order_is_decided_in_this_method": false}, "notes_on_the_results": {"notes": ["It isn't an altermagnet, since a translation takes one spin's atoms to the other's, which makes the two spins' bands the same at every k-point. None of the orders that were searched is one.", "The remaining notes are on the crystal's structure and ground state.", "The crystal's relaxation began in space group C2/m with 6 atoms in the primitive cell, and didn't keep that symmetry.", "The magnetic order is undecided, since the lowest states are too close to rank with confidence.", "The gap depends on the order: in r²SCAN+U+rVV10 and on the same k-points, another state, with a net moment of 7.0 μB per formula unit, has a gap that is 0.45 eV narrower.", "Against the structure on which the magnetic orders were first compared, the lowest one's relaxation strains the crystal by up to 2.9% and shifts atoms by up to 0.12 Å."]}}